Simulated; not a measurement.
{"formula": "Sc12Fe6Bi", "space_group": "Im-3", "property": "magnetic moments under pressure", "method": {"name": "r²SCAN, from cells of slightly less and more volume with the shape and atoms relaxed, at 0 K", "program": "dft", "known_error": "In our tests of r²SCAN on three strongly magnetic metals, the net moment's fall with pressure was within 12% of the measured one in two of them, but three times too small in YFe₂, and in 29 crystals whose d ln m/d ln V was 1 or more, another meta-GGA found no magnetic order in half, and typically differed by a factor of two in the rest."}, "notes": ["The values leave out spin–orbit coupling.", "The remaining notes are on the crystal's structure and ground state.", "r²SCAN puts the magnetic metals Cr, Fe and Co too low in energy beside many of their compounds, so one that has been made can seem unstable, most of all where that element is among its competing phases.", "r²SCAN can give a metal moments that are too large, or that the real one lacks, and can choose the wrong order."], "structure": {"cell": {"a": 9.131}, "sites": [["Sc", "24g", 0, 0.1986, 0.2959], ["Fe", "12e", 0.1159, 0, 0.5], ["Bi", "2a", 0, 0, 0]], "relaxed_in": "r²SCAN", "starting_structure": "a calculated one from the Alexandria database"}, "values": {"log_moment_slope_with_log_volume": 1.29, "hydrostatic_bulk_modulus_GPa": 70.7}, "ground_state": {"method": "r²SCAN", "program": "dft", "energy_above_hull_meV_per_atom": 99, "magnetic_order": "ferromagnetic"}, "notes_on_the_results": {"notes": ["With 2% less and more volume (steps of 0.02 in ln V), and the shape and atoms relaxed, in the same magnetic order, the pressure changes by +1.48 and −1.35 GPa, which is a bulk modulus of 70.7 GPa.", "The integral of the spin density's size, which is 1.00 μB per atom, changes by −2.61% when squeezed and by +2.54% when stretched, so d ln m/d ln V is 1.29. The net moment changes by −0.206 and +0.190 μB per formula unit."]}, "run_times": {"this_property": ["r²SCAN relaxation in a fixed cell, 3 runs (19 atoms, 256 k-points, spin-polarised): from 52 s to 1.9 min (both of those: 4 steps) on 16 vCPUs (Intel Xeon), summing to 4.1 min."]}}